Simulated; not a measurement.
{"step": "MoI3* → MoI2* + I*", "face": "Mo₅Si₃(110)", "about": "Part of a network of reactions for the thermal atomic layer deposition of Mo5Si3 on itself. The slab was cut from the crystal at rev-vdW-DF2's lattice (a = 9.661, c = 4.905 Å), and is 6.8 Å thick, with its lowest 39% of atoms held and Si outermost. In rev-vdW-DF2 it had the lowest surface energy of 18 endings of 3 low-index faces that aren't polar, each in its smallest cell, at chemical potentials midway between those of the film's equilibria with its two neighbouring solids. In rev-vdW-DF2's tests of this slab with Cl, CO and an adatom, a finer k-mesh than the energies' moved an energy of adsorption by up to 0.01 eV (0.7%), a wider cell (where the site was the same) by 0.010 eV (0.5%), and more held layers by 0.11 eV (5.8%), where the percentages are of those energies' mean size.", "method": "Plane-wave PAW DFT in our DFT code. rev-vdW-DF2 made the structures and vibrations, from starts that learned potentials proposed, and r²SCAN+rVV10, optB88-vdW and RPBE are single points on those structures. optB88-vdW is close kin to rev-vdW-DF2, so their agreement shows little, and RPBE has no dispersion, so it binds large fragments too weakly. A star marks what is adsorbed. Each fragment is alone in its cell on a clean face, where a film that grows is crowded and rough. Energies are electronic, with no zero-point energy unless they say so. The slab is Mo30Si24, with its lowest 21 atoms held, in a cell of 1.01 nm² by 22.5 Å, with a dipole correction. Its k-mesh is 2×2 shifted for structures and 3×3 for energies, which are extrapolated from a Gaussian smearing of 0.2 eV. Each energy had a search for lower electronic states. rev-vdW-DF2's also tested for a magnet, and the other methods have spin only where it found one. Wavenumbers are with the slab held still, so by the reduced mass the stretch of a bond to one of its atoms is too low, by up to about half where that atom is much the lighter. Reactants and products are each at their lowest found, and apart, from runs that aren't among those timed here. Atoms count as bonded within 1.22 times the sum of their covalent radii plus 0.1 Å, and hollows of different stacking aren't told apart.", "search": "The learned potential PET-MAD began 18 scans and 40 guesses with the bonds half made, and refined the lowest, which it also tried at 24 other places. Another learned potential climbed from 32 copies of the lowest tops. DFT tried 2 of the lowest paths, and a lower one may exist. Moves between sites and conformers are taken to be faster than the step. One calculator jumped between all these structures, which is the likely cause of any warning on its trajectory's energy.", "known_errors": ["Against 15 barriers of small molecules on Ru, Rh, Ir and NiAl, derived from measurements (three are those of functionals that match molecular beams, one of them RPBE), the mean absolute error was 0.41 eV (46% of the mean size) in rev-vdW-DF2, 0.50 (55%) in r²SCAN+rVV10, 0.35 (39%) in optB88-vdW and 0.16 (18%) in RPBE. On average rev-vdW-DF2 put the 7 from the gas 0.56 eV (77%) too low, the 5 splittings on the surface 0.29 eV (31%) too low and the 3 recombinations 0.28 eV (22%) too high. In rev-vdW-DF2, 29 differences between them of over 0.2 eV (0.87 on average) were 58% off, and 86% had the right sign. So rev-vdW-DF2 missed our pass mark (0.2 eV and 25%, with differences under 50% off and 85% right in sign). RPBE met it. Trends between faces are barely tested. No measured case had a halogen, a precursor or a large ligand, or was on Mo or a silicide.", "In all 26 whole reactions that were checked against tabulated enthalpies (of metal halides, carbonyls and RuO₄), all four methods put the way from the gaseous precursor to the film too far uphill, by a mean 1.6 to 1.9 eV a molecule (47% to 57% of the mean size). Their spread doesn't show this error, and how it's shared among the steps is unknown.", "A random 162 steps were searched again on PET-MAD alone, about three times as hard and from another seed. In rev-vdW-DF2 its top was over 0.1 eV lower (about 14% of a typical barrier) in 24, and that much higher in 11. Only 10 of the lower ones were converged saddles that lead to the products, and those were at most 0.5 eV lower.", "As a test of the program alone, VASP made r²SCAN+rVV10 single points on the same structures for 1099 steps of smaller fragments without spin. Its barriers differed from our DFT code's by a mean 0.004 eV (0.6% of their mean size), and by at most 0.03."], "outcome": "The top is a saddle that was converged on DFT's forces, with a negative curvature along its mode. DFT relaxations from its two sides gave the structures before and after it. Those could stop at 0.05 eV/Å, so either may be a shelf and no true minimum.", "top_above_the_reactants_eV": {"rev-vdW-DF2": 0.33, "r²SCAN+rVV10": 0.3, "optB88-vdW": 0.35, "RPBE": 0.38, "range": "0.08 eV, 24% of their mean size (0.05 eV without RPBE)"}, "reaction_energy_eV": {"rev-vdW-DF2": -0.49, "r²SCAN+rVV10": -0.56, "optB88-vdW": -0.47, "RPBE": -0.35, "range": "0.21 eV, 45% of their mean size (0.09 eV without RPBE)", "signs": "agree"}, "rates": {"about": "By transition-state theory, at kT/h over the highest in free energy of the top and the two sides, with no tunnelling, diffusion or count of equivalent paths. Where two fragments meet, a constant is per site, and is to be multiplied by both coverages. The adsorbate's atoms vibrate harmonically on a rigid slab, with imaginary modes and those under 50 cm⁻¹ raised to that, which understates the entropy of what is loosely bound.", "°C": [200, 300, 400], "forward": {"rev-vdW-DF2_zero_point_change_to_the_top_eV": 0.0, "rev-vdW-DF2_prefactor_over_the_top_at_300_°C_per_s": "1.5e+12", "log10_rate_constant_per_s": {"rev-vdW-DF2": [8.7, 9.3, 9.7], "r²SCAN+rVV10": [9.0, 9.6, 10.0], "optB88-vdW": [8.4, 9.1, 9.6], "RPBE": [8.1, 8.8, 9.3], "range": [0.9, 0.8, 0.7], "range_without_RPBE": [0.6, 0.5, 0.4]}}, "backward": {"rev-vdW-DF2_zero_point_change_to_the_top_eV": -0.01, "rev-vdW-DF2_prefactor_over_the_top_at_300_°C_per_s": "2.2e+12", "log10_rate_constant_per_s": {"rev-vdW-DF2": [3.6, 5.2, 6.2], "r²SCAN+rVV10": [3.2, 4.8, 5.9], "optB88-vdW": [3.7, 5.2, 6.3], "RPBE": [4.6, 5.9, 6.9], "range": [1.4, 1.1, 1.0], "range_without_RPBE": [0.5, 0.4, 0.4]}}}, "in_rev-vdW-DF2": {"apart": {"MoI3*": "Mo to 3 Mo and 3 Si; I to 2 Mo (×2)", "MoI2*": "Mo to 3 Mo and 3 Si; I to 2 Mo (×2)", "I*": "I to 2 Mo"}, "along_the_path": {"before": {"eV_against_the_top_on_the_structures_mesh": -0.32, "parting_Mo1–I3_Å": 2.77, "bonded": "Mo to 3 Mo and 3 Si; I to 2 Mo (×2)"}, "top": {"eV_against_the_top_on_the_structures_mesh": 0.0, "parting_Mo1–I3_Å": 4.11, "bonded": "Mo to 3 Mo and 3 Si; I to 2 Mo (×2); I to 2 Si"}, "after": {"eV_against_the_top_on_the_structures_mesh": -0.02, "parting_Mo1–I3_Å": 4.48, "bonded": "Mo to 3 Mo and 3 Si; I to 2 Mo (×2); I to 1 Si"}}, "at_the_top": {"bonds_to_the_slab_Å": {"Mo1–Si(s)": [2.37, 2.43, 2.46], "Mo1–Mo(s)": [2.83, 2.94, 2.98], "I2–Mo(s)": [2.81, 2.92], "I3–Si(s)": [2.83, 2.91], "I4–Mo(s)": [2.79, 2.92]}, "own_bonds_Å": {"Mo1–I2": 2.82, "Mo1–I4": 2.84}, "bader_charge_e": -0.75, "bader_charges_e": {"Mo1": 0.26, "I2": -0.32, "I3": -0.37, "I4": -0.32}, "work_function_eV": {"clean": 4.92, "with_it": 4.68}, "d_band_centre_of_the_bonded_atoms_when_clean_eV": -0.34, "largest_move_of_a_slab_atom_Å": 0.21, "wavenumbers_cm-1": "9i 45 63 71 81 88 94 119 123 193 207 221", "structure_Å": "Mo1 0.00 0.00 0.68; I2 2.62 -0.50 1.60; I3 -3.63 -0.11 2.60; I4 -0.72 2.59 1.59; Mo(s) -0.59 -0.69 -2.01; Si(s) 1.08 1.15 -1.10; Mo(s) -1.73 1.79 -0.88; Mo(s) 1.97 -1.58 -0.90; Si(s) -2.26 -0.68 0.10; Si(s) -0.45 -2.35 0.11; Mo(s) 3.75 0.42 -0.93; Si(s) -4.01 1.10 0.07; Mo(s) 0.14 3.75 -0.94"}}, "run_times": ["a search for a fragment's poses with the learned potential PET-MAD (58 atoms): 441 s on 16 vCPUs (Intel Xeon).", "a search for a step's saddles with the learned potential PET-MAD (58 atoms): 1,111 s on 16 vCPUs (Intel Xeon).", "rev-vdW-DF2 search for a saddle and its ends in our DFT code, with the learned potential PET-MAD choosing the steps (58 atoms): 583 s on 16 vCPUs (Intel Xeon).", "rev-vdW-DF2 relaxation of a slab in our DFT code (54 atoms): 20 s on 16 vCPUs (AMD EPYC).", "rev-vdW-DF2 single point on a slab in our DFT code, with a search for lower electronic states, 3 runs (54 to 58 atoms): 14 to 198 s each on 16 vCPUs (AMD EPYC, Intel Xeon).", "r²SCAN+rVV10 single point on a slab in our DFT code, with a search for lower electronic states, 2 runs (54 to 58 atoms): 79 to 105 s each on 16 vCPUs (AMD EPYC, Intel Xeon).", "optB88-vdW single point on a slab in our DFT code, with a search for lower electronic states, 2 runs (54 to 58 atoms): 19 to 87 s each on 16 vCPUs (AMD EPYC, Intel Xeon).", "RPBE single point on a slab in our DFT code, with a search for lower electronic states, 2 runs (54 to 58 atoms): 16 to 59 s each on 16 vCPUs (AMD EPYC, Intel Xeon).", "searches for saddles and their ends with a learned potential, and not DFT (58 atoms): 22 s on one shared H100.", "rev-vdW-DF2 force constants of an adsorbate by finite differences in our DFT code (58 atoms): 182 s on 16 vCPUs (AMD EPYC)."]}